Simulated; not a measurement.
{"series": "S replaced by O (1/16 for each (1×1) cell), on bare (0001) faces of the class: layered", "what_changes": "the material, and with it the slab's cell and thickness", "about": "These values are gathered from the members' own records, and the series may have further members that aren't given here. A pair of members is compared in the methods that have both. The methods disagree on it if two put it in opposite orders, each by more than any stated margin, and it's otherwise too close to tell if one is within that margin. Signs are counted likewise. A percentage is null where the mean size is within the margin. Agreement between methods doesn't show that they're right.", "quantities": [{"quantity": "the mean energy of S(surface) + H₂O(g) → O(surface) + H₂S(g), in eV", "methods_and_checks": ["r²SCAN+rVV10, on the lowest structures that a search on learned potentials and DFT's relaxations found. A mean or a change counts from the starting surface. RPBE, rev-vdW-DF2 and HSE06 are single points on the r²SCAN+rVV10 structures and lattice, and of those only rev-vdW-DF2 has dispersion. The cell keeps the untreated lattice, so a modified layer can be strained. Energies have no zero-point, thermal or spin–orbit terms, and none is a barrier. These values haven't been checked against measurements."], "members": [{"member": "a monolayer of MoS₂, at 0.7 per nm²", "note": "The added atoms lie on the surface, and break none of its back bonds.", "r²SCAN+rVV10": 1.1, "RPBE": 0.9, "rev-vdW-DF2": 1.11, "HSE06": 1.39}, {"member": "a monolayer of WS₂, at 0.7 per nm²", "note": "The added atoms lie on the surface, and break none of its back bonds.", "r²SCAN+rVV10": 0.96, "RPBE": 0.75, "rev-vdW-DF2": 0.95, "HSE06": 1.2}], "agreement": {"margin": 0.03, "all methods": {"on_each_member's_sign": {"agree": 2, "disagree": 0}, "on_each_pair's_order": {"agree": 1, "disagree": 0}}, "RPBE against r²SCAN+rVV10": {"on_each_member's_sign": {"agree": 2, "disagree": 0}, "on_each_pair's_order": {"agree": 1, "disagree": 0}, "mean_difference": -0.205, "mean_absolute_difference_as_percent_of_the_mean_size": 19.9, "mean_absolute_difference_in_changes_between_members_as_percent_of_their_mean_size": 7.1}, "rev-vdW-DF2 against r²SCAN+rVV10": {"on_each_member's_sign": {"agree": 2, "disagree": 0}, "on_each_pair's_order": {"agree": 1, "disagree": 0}, "mean_difference": 0.0, "mean_absolute_difference_as_percent_of_the_mean_size": 1.0, "mean_absolute_difference_in_changes_between_members_as_percent_of_their_mean_size": 14.3}, "HSE06 against r²SCAN+rVV10": {"on_each_member's_sign": {"agree": 2, "disagree": 0}, "on_each_pair's_order": {"agree": 1, "disagree": 0}, "mean_difference": 0.265, "mean_absolute_difference_as_percent_of_the_mean_size": 25.7, "mean_absolute_difference_in_changes_between_members_as_percent_of_their_mean_size": 35.7}}}, {"quantity": "the rise of the vacuum level over the slab's inside, in eV", "methods_and_checks": ["r²SCAN+rVV10, on the lowest structures that a search on learned potentials and DFT's relaxations found. A mean or a change counts from the starting surface. RPBE, rev-vdW-DF2 and HSE06 are single points on the r²SCAN+rVV10 structures and lattice, and of those only rev-vdW-DF2 has dispersion. The cell keeps the untreated lattice, so a modified layer can be strained. Energies have no zero-point, thermal or spin–orbit terms, and none is a barrier. These values haven't been checked against measurements."], "members": [{"member": "a monolayer of MoS₂, at 0.7 per nm²", "r²SCAN+rVV10": 0.07, "RPBE": 0.07, "rev-vdW-DF2": 0.07, "HSE06": 0.08}, {"member": "a monolayer of WS₂, at 0.7 per nm²", "r²SCAN+rVV10": 0.06, "RPBE": 0.06, "rev-vdW-DF2": 0.06, "HSE06": 0.07}], "agreement": {"margin": 0.03, "all methods": {"on_each_member's_sign": {"agree": 2, "disagree": 0}, "on_each_pair's_order": {"agree": 0, "disagree": 0, "too_close_to_tell": 1}}, "RPBE against r²SCAN+rVV10": {"on_each_member's_sign": {"agree": 2, "disagree": 0}, "on_each_pair's_order": {"agree": 0, "disagree": 0, "too_close_to_tell": 1}, "mean_difference": 0.0, "mean_absolute_difference_as_percent_of_the_mean_size": 0.0, "mean_absolute_difference_in_changes_between_members_as_percent_of_their_mean_size": null}, "rev-vdW-DF2 against r²SCAN+rVV10": {"on_each_member's_sign": {"agree": 2, "disagree": 0}, "on_each_pair's_order": {"agree": 0, "disagree": 0, "too_close_to_tell": 1}, "mean_difference": 0.0, "mean_absolute_difference_as_percent_of_the_mean_size": 0.0, "mean_absolute_difference_in_changes_between_members_as_percent_of_their_mean_size": null}, "HSE06 against r²SCAN+rVV10": {"on_each_member's_sign": {"agree": 2, "disagree": 0}, "on_each_pair's_order": {"agree": 0, "disagree": 0, "too_close_to_tell": 1}, "mean_difference": 0.01, "mean_absolute_difference_as_percent_of_the_mean_size": 15.4, "mean_absolute_difference_in_changes_between_members_as_percent_of_their_mean_size": null}}}]}